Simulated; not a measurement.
{"formula": "CaMg6Ga2", "space_group": "P4/mmm", "property": "optical response and colour of a metal", "method": {"name": "r²SCAN", "program": "dft", "known_error": "In our tests on 21 metals, its reflectance near 633 nm missed the measured one by 4 percentage points in the median, but by 19 to 28 in copper, TiN and AuAl₂, and in an earlier test by 38 in VN."}, "notes": ["The spectrum is that of independent particles, without local fields or spin–orbit coupling. The free electrons' damping isn't calculated, but taken as 0.1 eV. The transitions between bands are smeared by 0.1 eV, and their lifetimes, which would smooth peaks and dips, are left out.", "A reflectance is a flat surface's at normal incidence, and the colour is that of its mirror reflection in daylight. They and ε are means over polarisations. The film is free-standing and has that mean ε, and the sunlight is AM1.5G. The sphere is far smaller than the wavelength, and a value for a range is a mean over photon energy.", "The lowest plasmon is taken as the first energy at which ε₁ rises through zero with an ε₂ under 2, or under 5 if that zero is sharp. The strongest peak of energy loss can lie far higher. Over 8 eV ε₁ often grazes zero, so the plasmon can be many eV wide, and another zero could have counted. Its energy hasn't been tested against measurement."], "values": {"unscreened_plasma_energy_of_free_electrons_eV": 5.38, "least_unscreened_plasma_energy_over_polarisations_eV": 4.89, "polarisation_of_plasmon_and_onset": "across c", "lowest_plasmon_eV": 11.65, "interband_onset_eV": null, "reflectance_percent": {"450 nm": 75, "550 nm": 74, "633 nm": 75, "650 nm": 75}, "permittivity_at_633_nm": {"ε1": -21, "ε2": 21}, "interband_ε2": {"0.5 eV": 86, "0.75 eV": 65, "1 eV": 41, "1.25 eV": 36, "1.5 eV": 35, "2 eV": 20, "3 eV": 6.7, "5 eV": 2.2}, "plasmonic_quality_−ε1/ε2_at_633_nm": 0.96, "colour_CIELAB": {"L*": 89, "a*": 1, "b*": 0, "C*": 1}, "sunlight_absorbed_by_an_opaque_piece_percent": 25, "daylight_through_a_10_nm_film_percent": 20, "width_of_hyperbolic_range_eV": 0.0, "absorption_of_a_small_sphere_in_water_um2_per_um3": {"400 to 700 nm": 12, "700 to 1350 nm": 3.3}, "mean_interband_ε2_from_800_to_2500_nm": 50}, "structure": {"cell": {"a": 4.454, "c": 10.294}, "sites": [["Ca", "1a", 0, 0, 0], ["Mg", "1b", 0, 0, 0.5], ["Mg", "1d", 0.5, 0.5, 0.5], ["Mg", "4i", 0, 0.5, 0.2772], ["Ga", "2h", 0.5, 0.5, 0.1189]], "relaxed_in": "r²SCAN", "starting_structure": "a calculated one from the Alexandria database"}, "ground_state": {"method": "r²SCAN", "program": "dft", "energy_above_hull_meV_per_atom": 8, "magnetic_order": "none"}, "notes_on_the_results": {"notes": ["The free electrons' plasma energy is 5.38 eV (5.6 across c and 4.9 along c). The plasmon is given for light polarised across c, where the crystal conducts best. With the transitions between bands, the lowest plasmon lies at 11.65 eV, where that polarisation's ε₁ rises through zero and ε₂, with the free electrons' part, is 0.13.", "For light polarised across c, the ε₂ of the transitions between bands is already over 1 at 0.3 eV, the lowest energy that is looked at, so no onset is given. A clear window, in which it stays under 1 just above the plasmon, is looked for only where the plasmon lies under 5 eV.", "At 633 nm, depending on the polarisation, it reflects 73% across c and 80% along c, a contrast of 8 points by the unrounded values.", "The absorption of a small sphere of it in water has no strong, clear peak between 0.5 and 5 eV, but rises to 239 μm² per μm³ by 5 eV. The sphere's plasmon needs ε₁ near −3.5 and a small ε₂."]}, "run_times": {"this_property": ["r²SCAN single point with independent-particle optics (9 atoms, 294 k-points, 147-point k-mesh for the optics, 113 bands, k·p interpolation between the k-points): 58 s on 4 vCPUs (AMD EPYC)."]}}